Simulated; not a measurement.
{"formula": "YGaI", "space_group": "P-3m1", "property": "Bader charges", "method": {"name": "r²SCAN+rVV10, with Bader's analysis of the density", "program": "our DFT code", "known_error": "In our tests on over 100 crystals, our DFT code's and VASP's mean charges of an element differed by 0.01 e in the median, and by about 0.3 e at most, in perchlorates, where our DFT code's match a calculation with all the electrons."}, "notes": ["A Bader charge is not an oxidation state: in a salt it's usually smaller, and in an alloy it also counts how the atoms share the space.", "Our own script averages the atoms' charges, and gives any maximum of the density on a bond between two like atoms of a non-metal or metalloid to those atoms.", "Electrons between the atoms, as in an electride, count as an atom's unless the density has a maximum there.", "The values leave out spin–orbit coupling."], "values": {"mean_charges_e": {"Y": 1.71, "Ga": -0.99, "I": -0.72}, "mean_basin_volumes_Å3": {"Y": 16.6, "Ga": 23.9, "I": 45.3}}, "structure": {"cell": {"a": 4.158, "c": 11.46}, "sites": [["Y", "2c", 0, 0, 0.1756], ["Ga", "2d", "1/3", "2/3", 0.0286], ["I", "2d", "1/3", "2/3", 0.6499]], "relaxed_in": "r²SCAN+rVV10", "starting_structure": "a calculated one from the Materials Project"}, "ground_state": {"method": "r²SCAN+rVV10", "program": "our DFT code", "energy_above_hull_meV_per_atom": 0, "magnetic_order": "none"}, "run_times": {"this_property": ["Our DFT code, r²SCAN+rVV10 single point with Bader charges (6 atoms, 576 k-points): 18 s on 4 vCPUs (AMD EPYC)."]}}